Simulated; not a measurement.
{"formula": "AgGaTe2", "space_group": "I-42d", "property": "a calculation that gave no result", "of": "the optical frequencies, with the atoms that move in each", "method": {"name": "lattice dynamics at Γ, starting from the crystal as relaxed in r²SCAN-L", "program": "VASP 6.6.1", "in_general": "The harmonic frequencies at the zone centre of the primitive cell are calculated in the ground state's own method and magnetic order, for a metal or an insulator. They leave out the longitudinal shift, anharmonicity and the rest of the zone, so they can't show that a crystal is stable. Against 15 or more crystals' measurements, r²SCAN's and HSE06's highest frequency was typically 2 or 3% off, more if soft. Our DFT code gives the force constants, or VASP the forces on displaced atoms, from which our own scripts take them. The scripts impose the crystal's symmetry and the acoustic sum rule, and find the modes."}, "notes": ["Its times may leave out other runs that it had begun."], "structure": {"cell": {"a": 6.407, "c": 12.134}, "sites": [["Ag", "4a", 0, 0, 0], ["Ga", "4b", 0, 0, 0.5], ["Te", "8d", 0.2708, 0.25, 0.125]], "relaxed_in": "r²SCAN-L", "starting_structure": "a measured one from the Crystallography Open Database"}, "notes_on_the_results": {"notes": ["The electrons did not reach self-consistency in VASP."]}, "run_times": {"this_calculation": ["VASP, r²SCAN-L forces in one displaced cell for Γ phonons, with its SCF unconverged (8 atoms, 147 k-points): 22 min on 16 vCPUs (AMD EPYC)."]}}